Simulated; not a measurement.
{"formula": "MnFeSiO4", "space_group": "Pnma", "property": "lattice thermal conductivity", "of": {"temperature_K": 300}, "method": {"name": "the phonons' Boltzmann equation with three-phonon, four-phonon and isotope scattering but none by spins, and wave-like tunnelling between branches, on forces from r²SCAN+U", "program": "The DFT code, phono3py 4.13 and FourPhonon 1.3, with our own scripts for the force constants", "known_error": "In our test of r²SCAN near 300 K on 44 crystals that are bonded in three dimensions, it lay typically 13% above single crystals' measured values and 50% above polycrystals', and one in ten was off by a factor of 2. None of those was a metal or a magnet, or held hydrogen."}, "notes": ["The crystal is taken as perfectly ordered, and any mixing of its elements on one kind of site, as in a solid solution, would usually lower the conductivity, and greatly if their masses differ widely.", "The conductivity is a mean over directions, for the perfect lattice as it is at 0 K, whether or not that survives to this temperature.", "The force constants were fitted to the forces in 50 randomly displaced supercells, with Born charges found by perturbation theory with PBEsol+U, on the crystal as relaxed in that, with a U of 3.5 eV on Fe and 3.9 eV on Mn.", "The forces are those of the antiferromagnetic state that was calculated, at 0 K. Heat that the spins carry is left out, and so is their scattering of phonons. That scattering would lower the lattice's part, above all where the spins are disordered. In our test at 300 K, MnF₂, MnO and MnTe, and NiO and Fe₂O₃ with a U, came out at 0.7 to 1.4 times their measured conductivities, but Cr₂O₃ at 3.4 times.", "The strongest bonds set the cubic forces' share, which says little of a loosely held atom.", "The carriers' medians are weighted by the heat that each mode carries, and that of the free path needn't be the product of the other two. These medians follow whichever modes still carry the heat, so more scattering can raise them.", "The carriers' speed along a direction is only its part that way, and the figures that name no direction are of the mean.", "Branches are counted from the lowest at each wavevector.", "The phonons' mesh has 189 wavevectors, and a listed mode's share of the heat is that of all its equivalent wavevectors together. The modes nearest Γ also stand for the longer waves that the mesh misses, so their shares, and those of the lowest frequencies, depend on the mesh.", "Tunnelling between branches is in the conductivity, and is left out of the shares of the heat and of the medians.", "An element's sites are numbered in the order in which the structure lists them.", "The heat capacity and the diffusivity too are the vibrations' alone.", "Wavevectors q are in the reciprocal axes of the conventional cell.", "The remaining notes are on the crystal's structure and ground state.", "In our tests on oxides, the gap in r²SCAN with a U missed measured ones by 0.5 eV on average, and was about as often too wide as too narrow.", "r²SCAN+U can choose the wrong magnetic order, or give one to a crystal that really has none."], "structure": {"cell": {"a": 10.438, "b": 6.2, "c": 4.881}, "sites": [["Mn", "4a", 0, 0, 0], ["Fe", "4c", 0.2184, 0.25, 0.4817], ["Si", "4c", 0.3998, 0.25, 0.9311], ["O", "4c", 0.0451, 0.25, 0.7062], ["O", "4c", 0.4048, 0.25, 0.2627], ["O", "8d", 0.1686, 0.5387, 0.2912]], "relaxed_in": "r²SCAN+U (U = 1.7 eV on Mn and 2.5 eV on Fe)", "starting_structure": "a calculated one from the Materials Project"}, "values": {"conductivity_W_per_m_K": 3.8, "conductivity_by_axis_W_per_m_K": {"a": 2.3, "b": 4.8, "c": 4.4}, "isotopically_pure_conductivity_W_per_m_K": 3.8, "conductivity_in_100_nm_grains_W_per_m_K": 3.1, "conductivity_by_axis_within_one_100_nm_grain_W_per_m_K": {"a": 1.8, "b": 4.0, "c": 3.3}, "frequency_below_which_heat_is_carried_in_100_nm_grains_cm-1": {"50%": 86, "90%": 245}, "percent_of_heat_by_the_lowest_three_branches_in_100_nm_grains": 42, "lattice_thermal_diffusivity_mm2_per_s": 1.4, "isochoric_heat_capacity_MJ_per_m3_K": 2.66, "heat_carriers": {"median_free_path_nm": 16, "median_speed_km_per_s": 3.3, "median_lifetime_ps": 4.1, "percent_of_heat_capacity_that_carries_half_the_heat": 0.85}, "heat_carriers_along_the_best_direction": {"median_speed_km_per_s": 2.4, "median_lifetime_ps": 2.7, "percent_of_heat_capacity_that_carries_half_the_heat": 1.1}, "heat_carriers_along_the_worst_direction": {"median_speed_km_per_s": 2.8, "median_lifetime_ps": 7.1, "percent_of_heat_capacity_that_carries_half_the_heat": 0.21}, "frequency_below_which_heat_is_carried_cm-1": {"50%": 74, "90%": 208}, "percent_of_heat_by_frequency_cm-1": {"0 to 50": 23, "50 to 100": 43, "100 to 150": 17, "150 to 200": 7, "200 to 250": 3, "250 to 300": 2, "300 to 350": 1, "over 350": 5}, "percent_of_heat_by_branch": {"1": 16, "2": 19, "3": 13, "4": 14, "5": 4, "6": 5, "7 to 84": 30}, "modes_that_carry_the_most_heat": [{"branch": 4, "at": "q = (0, 0, 1/9)", "equivalent_wavevectors": 2, "frequency_cm-1": 58, "speed_km_per_s": 7.5, "lifetime_ps": 18, "percent_of_heat": 6.4}, {"branch": 2, "at": "q = (0, 1/7, 1/9)", "equivalent_wavevectors": 4, "frequency_cm-1": 44, "speed_km_per_s": 4.0, "lifetime_ps": 28, "percent_of_heat": 5.3}, {"branch": 3, "at": "q = (1/3, 0, 1/9)", "equivalent_wavevectors": 4, "frequency_cm-1": 45, "speed_km_per_s": 3.4, "lifetime_ps": 20, "percent_of_heat": 3.5}, {"branch": 3, "at": "q = (0, 1/7, 0)", "equivalent_wavevectors": 2, "frequency_cm-1": 56, "speed_km_per_s": 7.0, "lifetime_ps": 8.6, "percent_of_heat": 2.8}, {"branch": 4, "at": "q = (1/3, 0, 0)", "equivalent_wavevectors": 2, "frequency_cm-1": 65, "speed_km_per_s": 5.5, "lifetime_ps": 9.0, "percent_of_heat": 2.7}, {"branch": 1, "at": "q = (1/3, 1/7, 1/9)", "equivalent_wavevectors": 8, "frequency_cm-1": 50, "speed_km_per_s": 3.1, "lifetime_ps": 11, "percent_of_heat": 2.6}, {"branch": 2, "at": "q = (0, 0, 1/9)", "equivalent_wavevectors": 2, "frequency_cm-1": 28, "speed_km_per_s": 3.6, "lifetime_ps": 25, "percent_of_heat": 2.1}, {"branch": 2, "at": "q = (0, 1/7, 0)", "equivalent_wavevectors": 2, "frequency_cm-1": 27, "speed_km_per_s": 3.6, "lifetime_ps": 25, "percent_of_heat": 2.0}], "heat_capacity_weighted_anharmonic_linewidth_percent_of_frequency": 3.2, "cubic_forces_at_classical_thermal_displacements_percent_of_harmonic": 14, "four_phonon_percent_of_heat_carrying_phonons_scattering": 10, "tunnelling_percent_of_conductivity": 14}, "ground_state": {"method": "r²SCAN+U", "program": "dft", "energy_above_hull_meV_per_atom": 8, "magnetic_order": "antiferromagnetic"}, "notes_on_the_results": {"notes": ["The conductivity would be 10% higher without four-phonon scattering, and unchanged in the relaxation-time approximation.", "Our own correction for the longest sound waves, which phono3py's mesh samples poorly, gives 13% of the conductivity.", "The grains' walls are taken to scatter every phonon. The conductivity in grains includes 0.52 W/(m K) of tunnelling, which was calculated again with the walls' scattering added to the modes' widths. The values by axis within one grain include tunnelling.", "Tunnelling isn't calculated again for the mean values without four-phonon scattering and with one isotope of each element, but is held at 0.52 W/(m K).", "By the fitted force constants, the lowest optical mode at Γ is 36 cm⁻¹, with 50% of its kinetic energy on Mn, 25% on O (17% on O3) and 16% on Fe; and the lowest mode of the waves that double the cell, at q = (1/2, 0, 0), is 34 cm⁻¹, moving the atoms mostly along b, with 36% of its kinetic energy on Mn, 31% on O (19% on O3), 20% on Fe and 12% on Si. Under 40 cm⁻¹ the fit can be off by tens of cm⁻¹, and can hide a weak instability. A mode can be low because its atoms are heavy, so these shares needn't show which atom is held most loosely.", "A separate calculation of its harmonic spectrum, by frozen waves, found no imaginary mode at its own wavevectors."]}, "run_times": {"this_property": ["Drawing of randomly displaced supercells: 3 s on 4 vCPUs (AMD EPYC).", "r²SCAN+U single point, 27 runs (spin-polarised): from 29 s (112 atoms, 2 k-points) to 3.3 min (140 atoms, 4 k-points) on 16 vCPUs, summing to 39 min.", "r²SCAN+U single point, 23 runs (spin-polarised): from 1.8 min to 14 min (both of those: 112 atoms, 3 k-points) on 4 vCPUs, summing to 2.0 h.", "r²SCAN+U single point, 4 runs (spin-polarised): from 5 s (84 atoms, 2×2×2 k-mesh) to 9 s (140 atoms, 6 k-points) on one H100 GPU, summing to 23 s.", "PBEsol+U single point, 3 runs (28 atoms, spin-polarised): from 17 s (36 k-points) to 3.5 min (120 k-points) on 4 vCPUs, summing to 6.0 min.", "PBEsol+U search for the lowest filling of the orbitals (28 atoms, 8 k-points, spin-polarised, light settings): 27 s on 4 vCPUs (Intel Xeon 6975P-C).", "PBEsol+U relaxation (28 atoms, 36 k-points, spin-polarised, 6 steps): 71 s on 4 vCPUs (Intel Xeon Platinum 8488C).", "PBEsol+U single point with band energies, 2 runs (28 atoms, 120 k-points, spin-polarised): 63 s (bands at 93 k-points) and 1.9 min (bands at 10 k-points) on 4 vCPUs.", "PBEsol+U DFPT permittivity and Born charges with their ground state (28 atoms, 48 k-points, 192-point k-mesh for the field's response in a reduced basis, spin-polarised): 3.5 min on one H100 GPU.", "phono3py and FourPhonon, phonon Boltzmann transport with three-phonon scattering and randomly sampled four-phonon processes, after a fit of force constants to given forces (28 atoms, 189 three-phonon q-points): 6.2 min on 16 vCPUs (AMD EPYC).", "Together these used 21 vCPU-hours and 3.9 min of an H100."]}}